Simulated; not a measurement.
{"formula": "Ba8Bi4O17", "space_group": "P1", "property": "effective masses", "method": {"name": "r²SCAN without spin–orbit coupling or phonons, as the bare bands' conductivity masses, averaged over each edge's carriers at 300 K", "program": "The DFT code and BoltzTraP2 26.3.1", "known_error": "In our tests against HSE06 with spin–orbit coupling, r²SCAN's mean masses were 8% off for the electrons of 12 semiconductors and 13% off for the holes of nine, which were mostly too light."}, "notes": ["A carrier's mass is the harmonic mean over directions.", "The distance to the next band is the least at one k-point, among the states within 0.1 eV of the edge.", "Spin–orbit coupling on its heavy atoms can change the masses markedly.", "Values are capped at 50 mₑ. A heavier mass is only rough, and the interpolation's noise can make it far too light.", "Coordinates of k are in the reciprocal axes of the conventional cell.", "The remaining notes are on the crystal's structure and ground state.", "The gap in r²SCAN is typically 20 to 30% too narrow, by our tests."], "structure": {"cell": {"a": 6.281, "b": 6.312, "c": 14.055, "alpha": 102.6, "beta": 102.38, "gamma": 90.25}, "sites": [["Ba", "1a", 0, 0, 0], ["Ba", "1a", 0.0845, 0.6147, 0.1698], ["Ba", "1a", 0.1819, 0.2287, 0.321], ["Ba", "1a", 0.3598, 0.3812, 0.6905], ["Ba", "1a", 0.5073, 0.495, 0.0008], ["Ba", "1a", 0.6472, 0.7251, 0.3207], ["Ba", "1a", 0.7621, 0.3086, 0.4933], ["Ba", "1a", 0.8612, 0.9127, 0.6879], ["Bi", "1a", 0.2684, 0.805, 0.5044], ["Bi", "1a", 0.428, 0.9435, 0.8431], ["Bi", "1a", 0.5946, 0.1034, 0.1624], ["Bi", "1a", 0.9259, 0.4489, 0.8368], ["O", "1a", -0.0025, 0.5995, 0.4333], ["O", "1a", 0.0754, 0.0514, 0.5573], ["O", "1a", 0.0698, 0.5409, 0.987], ["O", "1a", 0.13, 0.6917, 0.8062], ["O", "1a", 0.1727, 0.2149, 0.8156], ["O", "1a", 0.3296, 0.9337, 0.1832], ["O", "1a", 0.4195, 0.3858, 0.1864], ["O", "1a", 0.4231, 0.7881, 0.6467], ["O", "1a", 0.4311, 0.0451, -0.0017], ["O", "1a", 0.4246, 0.0112, 0.4426], ["O", "1a", 0.4478, 0.5578, 0.4385], ["O", "1a", 0.6736, 0.6756, 0.8588], ["O", "1a", 0.7157, 0.1924, 0.8548], ["O", "1a", 0.7522, 0.8179, 0.1253], ["O", "1a", 0.7617, 0.1308, 0.3125], ["O", "1a", 0.783, 0.3551, 0.6841], ["O", "1a", 0.8417, 0.2823, 0.1337]], "relaxed_in": "r²SCAN", "starting_structure": "a calculated one from the Alexandria database"}, "values": {"electron_mass_mₑ": 0.63, "electron_masses_by_direction_mₑ": {"at 4° from a": 0.36, "at 4° from b": 0.5, "normal to the ab plane": "over 50"}, "electron_density_of_states_mass_mₑ": 1.2, "effective_density_of_conduction_states_at_300_K_per_cm3": 3.5e+19, "conduction_bottom_at": "zone-boundary point k = (0.5, 0, −0.5)", "distance_to_the_next_conduction_band_eV": 0.57, "hole_mass_mₑ": 0.87, "hole_masses_by_direction_mₑ": {"at 5° from b": 0.57, "at 5° from a": 0.6, "normal to the ab plane": "over 50"}, "hole_density_of_states_mass_mₑ": 1.3, "effective_density_of_valence_states_at_300_K_per_cm3": 3.8e+19, "valence_top_at": "zone-boundary point k = (0.5, −0.5, 0)", "distance_to_the_next_valence_band_eV": 0.83}, "ground_state": {"method": "r²SCAN", "program": "dft", "energy_above_hull_meV_per_atom": 12, "magnetic_order": "none"}, "notes_on_the_results": {"notes": ["Electrons, whose edge lies at the zone-boundary point k = (0.5, 0, −0.5): 0.36 mₑ at 4° from a, 0.50 at 4° from b and 3600 normal to the ab plane, with a harmonic mean of 0.63. Their density-of-states mass, with all bands and valleys, is 1.24 mₑ. At the edge's own wavevector, the next band lies 0.71 eV higher. Among the states within 0.1 eV of the edge, that vertical distance falls to about 0.57 eV.", "Holes, whose edge lies at the zone-boundary point k = (0.5, −0.5, 0): 0.57 mₑ at 5° from b, 0.60 at 5° from a and 86 normal to the ab plane, with a harmonic mean of 0.87. Their density-of-states mass, with all bands and valleys, is 1.32 mₑ. At the edge's own wavevector, the next band lies 0.94 eV lower. Among the states within 0.1 eV of the edge, that vertical distance falls to about 0.83 eV."]}, "run_times": {"this_property": ["r²SCAN single point with band energies, 6 runs (29 atoms, 24 k-points): from 17 s (bands at 1 k-point) to 1.9 min (bands at 320 k-points) on 16 vCPUs (AMD EPYC), summing to 7.6 min.", "BoltzTraP2, band interpolation and Boltzmann transport (29 atoms, 2 bands, 547 irreducible k-points): 5 s on 4 vCPUs (AMD EPYC).", "Together these used 2.0 vCPU-hours."]}}